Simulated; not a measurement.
{"formula": "GdZnInTe3", "space_group": "Cmcm", "property": "magnetic ordering temperature, exchange couplings and magnons", "method": {"name": "r²SCAN+rVV10 fit to collinear orders' energies, with a classical Monte Carlo", "program": "The DFT code and UppASD 6.0.2", "known_error": "Our tests had too few crystals with such spins to give its error."}, "notes": ["The couplings are from the energies of collinear orders, with the relaxed crystal held. 12 runs were made, in cells of up to 24 atoms. The k-meshes have 12 to 24 points.", "The Curie–Weiss temperature is much rougher than an ordering temperature, and can have the wrong sign where couplings compete.", "With the same couplings, quantum spins S would have mean-field and Curie–Weiss temperatures (S + 1)/S times as large as these classical ones.", "The model leaves out the spins' dipolar energy, which matters where they order at a few kelvin.", "The values leave out spin–orbit coupling.", "The remaining notes are on the crystal's structure and ground state.", "Without spin–orbit coupling, a narrow gap in r²SCAN+rVV10 of a compound of Sb, Te, Hg or Tl can be too wide as well as too narrow.", "r²SCAN+rVV10 can choose the wrong magnetic order, or give one to a crystal that really has none."], "caution": "Some of these results are doubtful; see the notes after them.", "values": {"neel_temperature_K": null}, "structure": {"cell": {"a": 4.328, "b": 15.018, "c": 11.516}, "sites": [["Gd", "4a", 0, 0, 0], ["Zn", "4c", 0, 0.4657, 0.25], ["In", "4c", 0, 0.7566, 0.25], ["Te", "4c", 0, 0.0763, 0.25], ["Te", "8f", 0, 0.3612, 0.0649]], "relaxed_in": "r²SCAN+rVV10", "starting_structure": "a calculated one from the Open Quantum Materials Database"}, "ground_state": {"method": "r²SCAN+rVV10", "program": "dft", "energy_above_hull_meV_per_atom": 38, "magnetic_order": "antiferromagnetic"}, "notes_on_the_results": {"notes": ["The fit is too poor for any of the figures below to be given as a value. Such a misfit comes from couplings of more than two spins, from orbitals that are filled differently in different orders, or from longer couplings than could be fitted.", "They are fitted to E = −Σ J e·e over pairs of unit vectors, so a positive J favours parallel spins. There are 4 couplings, out to 7.8 Å, which take in those of longer bonds. Of the couplings, 2 are too small to tell from none, and taken as none. The model lacks a coupling between spins two steps apart along a row of neighbours, at 8.7 Å, which no order in a merely doubled cell can show. The fit misses the energies by 0.26 meV per spin, where those energies span 2.1 meV per spin. The spins are Gd 7.0 μB, by the orders' net moments.", "The chief couplings in meV, each with the first atom's number of such neighbours and how their spins lie: Gd–Gd −0.30 (2 at 4.33 Å, opposed), −0.68 (2 at 5.76 Å, opposed).", "All of one atom's couplings add up to: Gd +1.96 meV. In such a sum each counts as positive where it favours this order. In the model, parallel spins lie 2.0 meV per spin above this order, with the structure held.", "In the model this order is stable against every small turn, so no spiral, canting or other order lies lower.", "In a classical Monte Carlo (UppASD) it orders at 3.0 K, against 7.6 K in mean field. In one direction its order has next to no stiffness, since its layers or chains are hardly coupled or since couplings cancel, and a lone layer or chain of such spins never quite orders. So the Monte Carlo's figure is only an estimate: the temperature at which the order spreads across the finite sample that was simulated, or across one of its layers. Whether and where the real crystal orders would depend on its anisotropy and on quantum fluctuations, which are left out. The Curie–Weiss temperature is −7.6 K for these classical spins.", "Magnons, by UppASD's linear spin-wave theory without anisotropy: their band is 0.56 meV wide, and long waves travel at 0.41 km/s in the fastest direction. The long waves' speed in the slowest direction couldn't be settled."]}, "run_times": {"this_property": ["r²SCAN+rVV10 single point, 7 runs (24 atoms, spin-polarised): from 11 s (12 k-points) to 28 s (15 k-points) on 16 vCPUs (Intel Xeon), summing to 1.9 min.", "r²SCAN+rVV10 single point, 5 runs (spin-polarised): from 25 s (12 atoms, 24 k-points) to 40 s (24 atoms, 12 k-points) on 4 vCPUs (Intel Xeon), summing to 2.9 min.", "UppASD, classical Heisenberg Monte Carlo temperature scan with the model's ground state and spin waves (4 spins and 8 couplings per cell, supercells of some thousands of spins): 33 s on 16 vCPUs (AMD EPYC).", "Together these used 51 vCPU-minutes."]}}